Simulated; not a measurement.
{"formula": "V6NiPt", "space_group": "Pm-3", "property": "magnetic moments under pressure", "method": {"name": "r²SCAN, from cells of slightly less and more volume with the shape and atoms relaxed, at 0 K", "program": "dft", "known_error": "In our tests of r²SCAN on three strongly magnetic metals, the net moment's fall with pressure was within 12% of the measured one in two of them, but three times too small in YFe₂, and in 29 crystals whose d ln m/d ln V was 1 or more, another meta-GGA found no magnetic order in half, and typically differed by a factor of two in the rest."}, "notes": ["The values leave out spin–orbit coupling."], "caution": "The crystal's structure or ground state is in some doubt; see the notes after the results.", "structure": {"cell": {"a": 4.722}, "sites": [["V", "6f", 0.245, 0, 0.5], ["Ni", "1a", 0, 0, 0], ["Pt", "1b", 0.5, 0.5, 0.5]], "relaxed_in": "r²SCAN", "starting_structure": "a calculated one from the Open Quantum Materials Database"}, "values": {"log_moment_slope_with_log_volume": 8.41, "hydrostatic_bulk_modulus_GPa": 206}, "ground_state": {"method": "r²SCAN", "program": "dft", "energy_above_hull_meV_per_atom": 21, "magnetic_order": "antiferromagnetic"}, "notes_on_the_results": {"notes": ["With 2% less and more volume (steps of 0.02 in ln V), and the shape and atoms relaxed, in the same magnetic order, the pressure changes by +4.32 and −3.91 GPa, which is a bulk modulus of 206 GPa.", "The integral of the spin density's size, which is 0.36 μB per atom, changes by −16.75% when squeezed and by +16.90% when stretched, so d ln m/d ln V is 8.41.", "The remaining notes are on the crystal's structure and ground state.", "DFT often gives a metal weak moments that the real one lacks, so this one's may not be real."]}, "run_times": {"this_property": ["r²SCAN relaxation in a fixed cell, 7 runs (8 atoms, 896 k-points, spin-polarised): from 70 s (2 steps) to 2.0 min (4 steps) on 16 vCPUs (AMD EPYC), summing to 11 min."]}}